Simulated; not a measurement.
{"title": "The residual resistivity of Ta2N (anti-CdI2 type) with Cu on sites of Ta, 3.0 for each 100 of all its sites, which is 5% of its Ta sites", "composition, at.%": {"Ta": 63.6, "N": 33.3, "Cu": 3.0}, "the perfect crystal": "Ta2N (anti-CdI2 type), P-3m1 (164)", "series": ["The residual resistivity of Ta2N (anti-CdI2 type) with Cu on sites of Ta", "The residual resistivity of Ta2N (anti-CdI2 type) with defects, about 3 for each 100 of all the crystal's sites", "The residual resistivity of nitrides with Cu on sites of the other element, about 3 for each 100 of all the crystal's sites"], "method": "The Kubo–Greenwood formula, summed by our own script on the levels and velocities of plane-wave PAW DFT in VASP 6.6.1, in r²SCAN, PBEsol and LDA, all on structures that PBEsol relaxed at 520 eV on 2×2×2 k-points. Each method has one self-consistent run on each cell, on 8 other inequivalent k-points, at 400 eV, with a Gaussian smearing of 0.1 eV and the PBE PAW datasets N, Cu and Ta. The runs have no spin, and no moments were tried. A periodic cell conducts perfectly by itself, so each one's conductivity, as a mean over directions, was summed with an added scattering rate η of 0.1 to 0.5 eV (a Lorentzian's half width), and fitted to 1/(ρ + aη) + cη. The result is the cells' mean ρ, and the extrapolation is our own. The atoms are at rest, so it leaves out phonons, as well as grain boundaries, surfaces, spin–orbit coupling and localisation beyond the cell.", "structures found by": "Three supercells of different shapes each had 132 Ta and 66 N sites. In each, 6 random Ta atoms were replaced by Cu. Each cell was shaken and relaxed on the learned potential PET-MAD, and PBEsol then relaxed its atoms and its cell. The disorder is frozen in, and wasn't annealed. We didn't calculate whether the crystal would hold so much, or would hold it in this form, so a real film may instead have other defects, clusters or a second phase.", "our tests": "We compared about 680 of our results with about 3 defects for each 100 sites, in PBEsol, with the dilute limit by another method and program, which they needn't match exactly. In hosts with ample carriers, about 530 defects with no spin gave a median of 0.99 times that limit, with four fifths between 0.78 and 1.22 times, and all between 0.3 and 2.5. Another 70 weak scatterers, whose limit is under 5 µΩ·cm, gave 0.8 to 2.3 times, and 34 that were run with spin 0.2 to 1.9. In semimetals and other hosts with few carriers, 46 gave 0.1 to 3.3 times. That leaves out the cases that we call unresolved and ten whose guests lay in another place, and no larger amount was compared. The functionals share these errors, so their spread is no bound on them.", "lab check": "This method narrowly passed its lab check on crystals. r²SCAN (or PBEsol, for three with moments) was off by a factor of 1.32 on average, where our limit for passing is 1.35, against the measured residual resistivities of 21 crystals with 2 to 26% of vacancies or solutes. It gave 0.6 to 1.3 times the measured value, but 3.5 times for one nitride whose perfect crystal is unstable. It put in the right order all ten pairs that differ only in amount, and whose measured values differ by over 20%. None had interstitials or exchanged atoms, and none was of NiAl, TiN, Ru, Mo, Rh or Ir.", "results": {"r²SCAN": {"the residual resistivity, in µΩ·cm": 51.0, "the same from each cell alone, µΩ·cm": [46.1, 52.4, 54.7], "the same from η of 0.2 to 0.6 eV, µΩ·cm": 53.6, "the same for the perfect crystal, which should give zero, µΩ·cm": 1.1, "states at the Fermi level, per eV and atom": 0.38, "the perfect crystal's states there": 0.37}, "PBEsol": {"the residual resistivity, in µΩ·cm": 52.5, "the same from each cell alone, µΩ·cm": [45.9, 53.7, 57.9], "the same from η of 0.2 to 0.6 eV, µΩ·cm": 55.1, "the same for the perfect crystal, which should give zero, µΩ·cm": 1.0, "states at the Fermi level, per eV and atom": 0.39, "the perfect crystal's states there": 0.37}, "LDA": {"the residual resistivity, in µΩ·cm": 52.8, "the same from each cell alone, µΩ·cm": [46.2, 53.8, 58.5], "the same from η of 0.2 to 0.6 eV, µΩ·cm": 55.5, "the same for the perfect crystal, which should give zero, µΩ·cm": 1.0, "states at the Fermi level, per eV and atom": 0.39, "the perfect crystal's states there": 0.38}}, "the methods' range, as % of their mean": 3, "the resistivity over the number of defects for each 100 of all the sites, µΩ·cm": {"r²SCAN": 17, "PBEsol": 17, "LDA": 17}, "each element's rough share of the states at the Fermi level within the atoms' spheres, in r²SCAN, %": {"Ta": 92, "N": 6, "Cu": 2}, "the relaxed cells, in PBEsol": {"density, g/cm³": 15.4, "the perfect crystal's density, g/cm³": 15.8, "swelling over the perfect crystal with as many sites, % by volume (unsure by 0.5 points or more)": -0.6, "the largest principal strain of any cell against the perfect crystal, at equal volumes, % (unsure by up to 2 points)": 1.0, "rms move of the atoms from their sites, Å": 0.09, "shortest and typical distance from an atom of the first element to the nearest of the second, Å": {"Cu–Cu": [2.45, 3.77], "Cu–N": [2.39, 2.45], "Cu–Ta": [2.59, 2.63], "N–N": [2.98, 3.04], "N–Ta": [2.06, 2.15], "Ta–Ta": [2.89, 2.94]}}, "the first cell": {"vectors, Å": [[6.119, -5.297, 9.688], [9.183, 10.609, 0.005], [-7.656, 7.965, 9.704]], "atoms, Å": [["N", 1.54, 18.55, 9.72], ["N", -1.54, 2.64, 4.85], ["N", -1.54, 2.69, 9.71], ["N", -1.52, 2.67, 14.54], ["N", -3.06, 5.31, 9.65], ["N", -3.06, 5.31, 14.56], ["N", -4.58, 7.98, 9.67], ["N", 4.59, -2.65, 9.68], ["N", 3.06, -0.01, 4.86], ["N", 3.07, 0.0, 9.68], ["N", 3.06, 0.03, 14.53], ["N", 1.53, 2.65, 4.84], ["N", 1.51, 2.67, 9.69], ["N", 1.52, 2.64, 14.47], ["N", 0.0, 5.32, 4.85], ["N", -0.03, 5.32, 9.69], ["N", 0.02, 5.32, 14.51], ["N", -1.52, 7.98, 9.66], ["N", -1.5, 7.95, 14.58], ["N", -3.04, 10.6, 9.69], ["N", 7.68, -2.65, 9.7], ["N", 6.12, 0.0, 9.69], ["N", 4.59, 2.66, 4.86], ["N", 4.59, 2.66, 9.68], ["N", 4.56, 2.7, 14.53], ["N", 3.07, 5.34, 4.84], ["N", 3.04, 5.32, 9.69], ["N", 3.06, 5.31, 14.43], ["N", 1.53, 7.98, 4.84], ["N", 1.49, 7.98, 9.71], ["N", 1.52, 7.96, 14.49], ["N", -0.01, 10.59, 9.66], ["N", -1.53, 13.27, 9.67], ["N", 9.2, 0.0, 9.7], ["N", 0.01, 10.61, 14.56], ["N", 7.64, 2.66, 9.68], ["N", 6.11, 5.32, 4.9], ["N", 6.11, 5.31, 9.69], ["N", 6.09, 5.32, 14.54], ["N", 4.6, 7.94, 4.8], ["N", 4.56, 7.98, 9.69], ["N", 4.6, 7.98, 14.48], ["N", 3.05, 10.62, 4.8], ["N", 3.04, 10.64, 9.71], ["N", 3.06, 10.6, 14.54], ["N", 1.55, 13.29, 9.66], ["N", 0.02, 15.9, 9.7], ["N", 10.72, 2.65, 9.7], ["N", 9.19, 5.29, 4.9], ["N", 9.18, 5.31, 9.7], ["N", 7.63, 7.97, 4.9], ["N", 7.66, 7.97, 9.7], ["N", 7.64, 7.95, 14.55], ["N", 6.13, 10.59, 4.79], ["N", 6.1, 10.62, 9.7], ["N", 6.12, 10.62, 14.56], ["N", 4.59, 13.24, 4.84], ["N", 4.58, 13.3, 9.73], ["N", 4.58, 13.27, 14.55], ["N", 3.08, 15.93, 9.7], ["N", 12.25, 5.3, 9.7], ["N", 10.68, 7.94, 4.86], ["N", 10.71, 7.95, 9.69], ["N", 9.16, 10.59, 4.85], ["N", 9.18, 10.62, 9.69], ["N", 9.18, 10.63, 14.55], ["Cu", -3.13, 7.11, 11.41], ["Cu", 1.54, 4.43, 16.23], ["Cu", 3.08, 7.07, 16.23], ["Cu", -0.01, 12.27, 11.42], ["Cu", 7.67, 6.3, 3.14], ["Cu", 4.57, 9.75, 6.57], ["Ta", 0.02, 1.76, 1.22], ["Ta", 1.53, 0.87, 3.6], ["Ta", -1.54, 4.42, 6.07], ["Ta", -0.02, 3.55, 8.44], ["Ta", -1.58, 4.48, 10.93], ["Ta", 0.03, 3.56, 13.3], ["Ta", -1.47, 4.45, 15.75], ["Ta", -0.06, 3.55, 18.15], ["Ta", -1.52, 6.21, 13.3], ["Ta", 4.6, -0.89, 6.08], ["Ta", 6.12, -1.77, 8.44], ["Ta", -4.55, 9.68, 10.95], ["Ta", 4.59, 0.92, 3.65], ["Ta", 4.59, -0.89, 10.93], ["Ta", 0.0, 3.55, 3.61], ["Ta", 3.05, 1.76, 6.07], ["Ta", 4.6, 0.89, 8.44], ["Ta", 3.05, 1.77, 10.91], ["Ta", 4.58, 0.92, 13.3], ["Ta", 3.01, 1.83, 15.74], ["Ta", -1.55, 6.2, 8.44], ["Ta", 1.53, 4.44, 6.08], ["Ta", 3.04, 3.56, 8.46], ["Ta", 1.51, 4.44, 10.91], ["Ta", 3.03, 3.53, 13.26], ["Ta", -3.02, 8.82, 8.47], ["Ta", -0.02, 7.11, 6.06], ["Ta", 1.5, 6.2, 8.45], ["Ta", -0.08, 7.1, 10.92], ["Ta", 1.57, 6.19, 13.3], ["Ta", 0.07, 7.04, 15.76], ["Ta", 1.53, 6.21, 18.21], ["Ta", -1.52, 9.72, 10.9], ["Ta", -0.03, 8.86, 13.26], ["Ta", 6.13, 1.76, 6.08], ["Ta", 7.65, 0.89, 8.44], ["Ta", 4.66, 4.4, 1.23], ["Ta", 6.11, 3.58, 3.67], ["Ta", 7.67, -0.9, 10.92], ["Ta", 3.05, 3.56, 3.61], ["Ta", 6.12, 1.77, 10.93], ["Ta", 1.54, 6.21, 3.61], ["Ta", 4.55, 4.41, 6.11], ["Ta", 6.12, 3.54, 8.44], ["Ta", 4.57, 4.43, 10.92], ["Ta", 6.1, 3.57, 13.31], ["Ta", 4.45, 4.52, 15.73], ["Ta", 0.04, 8.82, 8.39], ["Ta", 3.1, 7.13, 6.07], ["Ta", 4.58, 6.21, 8.45], ["Ta", 3.02, 7.1, 10.91], ["Ta", 4.59, 6.24, 13.26], ["Ta", -1.48, 11.49, 8.47], ["Ta", 1.55, 9.76, 6.05], ["Ta", 3.01, 8.86, 8.48], ["Ta", 1.48, 9.78, 10.92], ["Ta", 3.06, 8.83, 13.3], ["Ta", 1.54, 9.67, 15.77], ["Ta", 3.04, 8.9, 18.14], ["Ta", 1.55, 11.51, 13.36], ["Ta", 6.12, 7.03, 1.19], ["Ta", 9.17, 1.76, 10.92], ["Ta", 4.66, 6.15, 3.58], ["Ta", 7.64, 4.44, 6.07], ["Ta", 9.18, 3.55, 8.46], ["Ta", 7.64, 4.43, 10.93], ["Ta", 3.09, 8.85, 3.61], ["Ta", 6.09, 7.1, 6.07], ["Ta", 7.66, 6.19, 8.47], ["Ta", 6.1, 7.09, 10.9], ["Ta", 7.61, 6.23, 13.27], ["Ta", 6.05, 7.09, 15.75], ["Ta", 1.52, 11.53, 8.46], ["Ta", 6.14, 8.84, 8.48], ["Ta", 4.57, 9.75, 10.94], ["Ta", 6.16, 8.89, 13.28], ["Ta", 4.57, 9.68, 15.77], ["Ta", 0.01, 14.12, 8.46], ["Ta", 3.07, 12.33, 6.07], ["Ta", 4.57, 11.56, 8.48], ["Ta", 3.0, 12.41, 10.94], ["Ta", 4.6, 11.51, 13.31], ["Ta", 3.09, 12.35, 15.82], ["Ta", 12.26, 3.53, 8.47], ["Ta", 1.58, 15.01, 10.91], ["Ta", 2.98, 14.13, 13.33], ["Ta", 7.68, 9.7, 1.24], ["Ta", 9.12, 8.8, 3.63], ["Ta", 10.71, 4.42, 10.91], ["Ta", 6.14, 8.82, 3.62], ["Ta", 9.14, 7.05, 6.08], ["Ta", 10.72, 6.19, 8.45], ["Ta", 9.18, 7.08, 10.93], ["Ta", 4.6, 11.46, 3.61], ["Ta", 7.58, 9.76, 6.11], ["Ta", 9.19, 8.85, 8.46], ["Ta", 7.65, 9.74, 10.92], ["Ta", 9.18, 8.84, 13.3], ["Ta", 7.67, 9.72, 15.77], ["Ta", 3.1, 14.2, 8.43], ["Ta", 6.1, 12.31, 6.07], ["Ta", 7.64, 11.51, 8.46], ["Ta", 6.1, 12.4, 10.94], ["Ta", 7.65, 11.52, 13.31], ["Ta", 6.13, 12.38, 15.79], ["Ta", 7.65, 11.49, 18.15], ["Ta", 4.6, 15.02, 6.07], ["Ta", -3.06, 3.53, 8.42], ["Ta", 4.64, 15.09, 10.94], ["Ta", 6.11, 14.17, 13.31], ["Ta", 12.24, 7.06, 6.08], ["Ta", 13.77, 6.18, 8.46], ["Ta", -6.05, 7.09, 10.93], ["Ta", -4.65, 6.16, 13.34], ["Ta", 12.25, 7.06, 10.93], ["Ta", 7.69, 11.51, 3.58], ["Ta", 1.5, -0.89, 6.08], ["Ta", 3.07, -1.76, 8.44], ["Ta", 10.71, 9.72, 10.92], ["Ta", 3.06, -1.77, 13.3], ["Ta", -0.01, 1.76, 6.08], ["Ta", 1.53, 0.9, 8.45], ["Ta", -0.02, 1.79, 10.93], ["Ta", 1.52, 0.84, 13.26], ["Ta", 0.03, 1.82, 15.77], ["Ta", -4.57, 6.23, 8.46]]}, "run_times": ["relaxations with the learned potential PET-MAD, and not DFT, 4 runs (198 atoms): 35 to 42 s each on 4 vCPUs (AMD EPYC, Intel Xeon).", "PBEsol relaxation, in VASP, 4 runs (198 atoms): 2,072 to 4,048 s each on 32 vCPUs (AMD EPYC, Intel Xeon).", "r²SCAN single point with optical matrix elements, in VASP, 6 runs (198 atoms): 1,182 to 4,055 s each on 32 vCPUs (AMD EPYC, Intel Xeon).", "PBEsol single point with optical matrix elements, in VASP, 6 runs (198 atoms): 949 to 2,741 s each on 32 vCPUs (AMD EPYC, Intel Xeon).", "LDA single point with optical matrix elements, in VASP, 6 runs (198 atoms): 1,019 to 2,211 s each on 32 vCPUs (AMD EPYC)."]}